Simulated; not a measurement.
{"formula": "TbErW2N6", "space_group": "C2/c", "property": "refractive index and optical absorption", "method": {"name": "r²SCAN by independent particles, moved to HSE06's gap, without excitons, local fields, phonons or spin–orbit coupling", "program": "our DFT code", "known_error": "We have no test with 4f electrons held in the core, and in our tests on 54 other crystals with direct gaps over 1.2 eV, it missed the refractive index measured below the gap by 3% on average."}, "notes": ["If p, d or f levels of W form a band edge, spin–orbit coupling mixes them, which can brighten a weak or forbidden transition, though not one that parity forbids. The 4f electrons of Tb and Er are held in the core, so every transition from or to them is missing, and the real crystal can absorb light below these onsets.", "The onsets share the error of HSE06's gap. In our tests on six semiconductors with 4f electrons in the core, HSE06's gap was narrower than the measured one, mostly an edge of absorption, by 0.35 eV on average and by up to 0.6.", "Coordinates of k are in the reciprocal axes of the conventional cell.", "The remaining notes are on the crystal's structure and ground state.", "Tb and Er are calculated as trivalent, with their 4f electrons held in the core, so those moments and levels are left out. Their PAW files are pslibrary's, regenerated with an added f projector that was set by agreement with VASP.", "The gap in r²SCAN is usually too narrow, but the 4f levels that are left out, above all Pr's and Tb's, can really lie inside a wide gap, and make the real one narrower still.", "The ground state's values with spin–orbit coupling are our DFT code's without it, plus the changes that VASP finds in r²SCAN, since our DFT code can't add it with our PAW files that hold 4f electrons in the core."], "caution": "Some of these results are doubtful; see the notes after them.", "values": {"refractive_index_at_long_wavelengths": 2.56, "electronic_permittivity": 6.55, "refractive_index_at_589_nm": 2.71, "refractive_index_at_589_nm_by_polarisation": {"at 29° from a": 2.65, "along b": 2.7, "at 50° from c": 2.77}, "birefringence_at_long_wavelengths": 0.119, "birefringence_at_589_nm": 0.128, "abbe_number": 14, "onset_of_direct_absorption_at_1_per_μm_eV": 3.58, "onset_above_band_gap_eV": 0.21, "onset_of_direct_absorption_at_10_per_μm_eV": 3.72, "direct_absorption_at_589_nm_per_μm": 0, "efficiency_of_an_ideal_solar_cell_0.5_μm_thick_by_direct_absorption_percent": 0.9}, "structure": {"cell": {"a": 10.884, "b": 9.407, "c": 6.167, "beta": 110.24}, "sites": [["Tb", "4e", 0, 0.2015, 0.25], ["Er", "4e", 0, 0.5875, 0.25], ["W", "8f", 0.2096, 0.0922, 0.7413], ["N", "8f", 0.1099, 0.3907, 0.149], ["N", "8f", 0.1349, 0.261, 0.6551], ["N", "8f", 0.141, -0.0066, 0.4591]], "relaxed_in": "r²SCAN", "starting_structure": "a calculated one from the Alexandria database"}, "ground_state": {"method": "r²SCAN", "program": "our DFT code", "energy_above_hull_meV_per_atom": 0, "magnetic_order_without_4f_moments": "none"}, "notes_on_the_results": {"notes": ["Every transition is moved up by 0.67 eV, which makes the least direct gap 3.57 eV, as in HSE06. The band gap in HSE06 is 3.37 eV, and without phonons nothing is absorbed between the two.", "The transition across r²SCAN's least direct gap, at a point near k = (0, 0.37, 0), is weak: its Kane energy 2|p|²/m is 0.45 eV, as a mean over polarisations. The first transition at that point whose mean Kane energy is 1 eV or more lies 0.40 eV higher.", "The polarisations' onsets lie close together: their spread, from where one reaches 1 per μm to where all do, is 0.07 eV.", "Up to 11 eV, the mean ε₂, smoothed by 0.1 eV, has peaks of 7.1 at 4.0 eV, 7.3 at 4.6 eV and 8.2 at 5.9 eV.", "Spin–orbit coupling, which is left out, narrows the least direct gap by an estimated 0.06 eV, and may move the onsets by as much."]}, "run_times": {"this_property": ["Our DFT code, HSE06 single point with band energies (20 atoms, 36 k-points, bands at 9 k-points): 7.0 min on 16 vCPUs (Intel Xeon).", "Our DFT code, r²SCAN single point with independent-particle optics (20 atoms, 60 k-points, 30-point k-mesh for the optics, 183 bands, k·p interpolation between the k-points): 2.7 min on 4 vCPUs (Intel Xeon).", "Our DFT code, r²SCAN single point with independent-particle optics (20 atoms, 60 k-points, 1 k-point for the optics, 73 empty bands): 50 s on 4 vCPUs (Intel Xeon).", "Together these used 2.1 vCPU-hours."]}}